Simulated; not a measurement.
{"formula": "CaLa2Ag9", "space_group": "R-3m", "property": "orbital make-up of the electronic states", "method": {"name": "r²SCAN, with Löwdin's projections of the states", "program": "our DFT code", "known_error": "In our tests on 61 crystals, our DFT code and VASP agreed within 0.05 eV on a centre and 1 point on a share nine times in ten, but another choice of orbitals often changes a share by 10 to 60% of itself, and typically moves a centre by 0.1 eV, or by 0.3 for an early metal's d and 0.7 for a metal's p."}, "notes": ["Our DFT code projects the states on free atoms' orbitals, made orthogonal by Löwdin's method, and our own script averages over energy, so counts and shares are approximate.", "A shell's centre is the mean energy of the middle 80% of its filled states, over all its element's atoms, and its marks are the means around their 10% and 90% points. Its count includes its share of the bonds, so a formally empty shell has one too.", "Energies are from the Fermi level, and states are counted down to −12 eV, or −17 for La 5d. A shell may have gaps between its marks, so its centre is a mean and needn't be a level. Weight in a distant band can pull a mark far out, and the centre too.", "Densities of states are of both spins, and are converged to about 5%, except beside narrow peaks and in dips. Those at the Fermi level are averaged over about 0.1 eV, so beside a steep edge they take in its tail.", "The rest of the states lies in shells that aren't named, such as most elements' outer s, or in no orbital, as between the atoms. Most metals' empty p shells aren't projected on, so their neighbours' counts and shares take in part of that weight.", "The empty d shell of Ca is projected on for the shares, and not for the counts.", "The d shells of Ca and La are wide enough to take in part of the neighbours' states, so their weight in the filled states and at the Fermi level can be too high.", "The f shell of La is empty in the free atom, so its count is mixed in from other states, and its weight in the filled states and at the Fermi level depends much on the projection."], "values": {"filled_shells": {"La 5d": {"electrons_per_atom": 2.4, "centre_eV": -2.05, "lower_mark_eV": -5.4, "upper_mark_eV": -0.2}, "La 4f": {"electrons_per_atom": 0.2, "centre_eV": -1.88, "lower_mark_eV": -5.4, "upper_mark_eV": -0.1}, "Ag 4d": {"electrons_per_atom": 9.8, "centre_eV": -4.99, "lower_mark_eV": -6.1, "upper_mark_eV": -3.9}}, "states_at_the_fermi_level_per_eV_per_atom": 0.63, "mean_states_per_eV_per_atom_in_ranges_from_the_fermi_level": {"−1.5 to 0 eV": 0.4, "−0.3 to 0 eV": 0.41, "0 to 0.3 eV": 0.69, "0 to 1.5 eV": 0.83}, "shares_at_the_fermi_level_percent": {"La 5d": 43, "Ag 4d": 7, "La 4f": 6, "Ca 3d": 5, "the rest": 39}, "states_at_the_fermi_level_per_eV_per_atom_of_its_element": {"Ca 3d": 0.4, "La 5d": 1.62, "La 4f": 0.22, "Ag 4d": 0.057}}, "structure": {"cell": {"a": 5.68, "c": 28.145}, "sites": [["Ca", "3a", 0, 0, 0], ["La", "6c", 0, 0, 0.1436], ["Ag", "3b", 0, 0, 0.5], ["Ag", "6c", 0, 0, 0.3327], ["Ag", "18h", 0.1665, 0.8335, 0.2511]], "relaxed_in": "r²SCAN", "starting_structure": "a calculated one from the Alexandria database"}, "ground_state": {"method": "r²SCAN", "program": "our DFT code", "energy_above_hull_meV_per_atom": 75, "magnetic_order": "none"}, "notes_on_the_results": {"notes": ["Within 1.5 eV of the Fermi level the density of states, per eV and atom and averaged over about 0.1 eV, is highest (1.65) at the upper end of that range. Within 1.5 eV of the Fermi level it is lowest (0.26) at −1.35 eV."]}, "run_times": {"this_property": ["Our DFT code, r²SCAN single point with density of states, 2 runs (12 atoms, 8×8×8 k-mesh, 14×14×14 k-mesh for the density of states): 42 s each on 16 vCPUs (AMD EPYC).", "Of these, the runs added for the analysis of the shells (methods run: r²SCAN) used 11 vCPU-minutes.", "Of these, the runs added for the analysis of the Fermi level (methods run: r²SCAN) used 11 vCPU-minutes.", "A calculation may also rest on runs that weren't added for it."]}}